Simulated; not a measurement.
{"formula": "CeCoCd", "space_group": "Cmcm", "property": "electric field gradients and quadrupole couplings", "method": {"name": "r²SCAN", "program": "dft", "known_error": "In our tests on 74 crystals, 83 quadrupole couplings of various elements lay typically 10% from the measured ones, and within 25% four times in five, though small ones can be far off."}, "notes": ["The gradients are for atoms at rest. Vzz is the tensor's principal value of largest size. A coupling is the size of eQVzz/h, for the isotope's tabulated quadrupole moment Q (Stone, IAEA, INDC(NDS)-0833, 2021).", "Spin–orbit coupling is left out, which can move the gradients at and beside Ce. In our tests it moved some heavy elements' by next to nothing, and Bi's in Bi₂Se₃ by over half.", "The remaining notes are on the crystal's structure and ground state.", "r²SCAN leaves the 4f electron of trivalent Ce at the Fermi level, which can make an insulator a metal. A partly filled 4f shell has several states in r²SCAN, and a calculation can end in one that is up to 0.1 eV per atom above the lowest. r²SCAN puts the magnetic metals Cr, Fe and Co too low in energy beside many of their compounds, so one that has been made can seem unstable, most of all where that element is among its competing phases."], "caution": "Some of these results are doubtful; see the notes after them.", "values": {"sites": {"Ce": {"Vzz_1e21_V_per_m2": null}, "Co": {"Vzz_1e21_V_per_m2": -8.26, "asymmetry": 0.46, "Vzz_axis": "along b (towards a neighbouring Cd)", "isotope": "59Co", "quadrupole_coupling_size_MHz": 83.8, "highest_NQR_line_MHz": 17.6}, "Cd": {"Vzz_1e21_V_per_m2": -11.0, "asymmetry": 0.05}}}, "structure": {"cell": {"a": 3.587, "b": 17.847, "c": 3.72}, "sites": [["Ce", "4c", 0, 0.0852, 0.25], ["Co", "4c", 0, 0.442, 0.25], ["Cd", "4c", 0, 0.2914, 0.25]], "relaxed_in": "r²SCAN", "starting_structure": "a calculated one from the Alexandria database"}, "ground_state": {"method": "r²SCAN", "program": "dft", "energy_above_hull_meV_per_atom": 72, "magnetic_order": "none"}, "notes_on_the_results": {"notes": ["In 10²¹ V/m², Vzz comes out as −7.57 (asymmetry 0.55) at Ce. That isn't given as a value, since the f shell may be partly filled, and this calculation can't be relied on for which of its orbitals are filled.", "By Löwdin's projections, Co's d orbitals hold 7.94 electrons, and dxy + dx²−y² − (dxz + dyz)/2 − dz² is +0.04, with z along the axis of Vzz. These counts move charge from anions to cations, so they compare only between sites with like neighbours, and to about 0.03 electron. A positive imbalance makes Vzz more positive, but uneven p orbitals, which aren't counted, often outweigh it.", "At Cd, a coarser mesh of k-points may change the gradient by up to a quarter, or by 0.04 × 10²¹ V/m² where it is small."]}, "run_times": {"this_property": ["r²SCAN single point with electric field gradients (6 atoms, 3,500 k-points): 93 s on 16 vCPUs (Intel Xeon).", "r²SCAN single point with electric field gradients (6 atoms, 1,620 k-points): 3.1 min on 4 vCPUs (Intel Xeon).", "r²SCAN single point (6 atoms, 720 k-points): 1.8 min on 4 vCPUs (Intel Xeon).", "Together these used 44 vCPU-minutes."]}}